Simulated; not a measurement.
{"formula": "BaRh2GaGe", "space_group": "I4mm", "property": "surface energy and work function", "of": {"face": "(1 0 1)", "terminations": ["Ge, with Rh at 0.40 Å beneath it as cut", "Ga, with Rh at 0.42 Å beneath it as cut"]}, "method": {"name": "r²SCAN on a slab", "program": "dft", "known_error": "In our r²SCAN tests, work functions were 0.2 eV too low on average and up to 0.7 (37 faces of 16 crystals), and five elements' mean surface energies within 21% of measurement; compounds' are untested."}, "notes": ["The surface stress is rough: in our test on one face of a metal, it went from 0.8 to 1.9 N/m with the mesh and the thickness.", "The cut breaks 7.6 Ba–Ga (3.49 Å), 7.6 Ba–Ge (3.48 Å), 7.6 Ba–Rh (3.54 to 3.61 Å), 7.6 Rh–Rh (3.04 Å), 3.8 Rh–Ga (2.46 Å) and 3.8 Rh–Ge (2.43 Å) bonds per nm², for the two new faces together.", "The slab's two sides differ, so its energy and stress are their means, and any pair of numbers is in the order of the terminations.", "The slab is bare and stoichiometric. A learned potential (PET-OMat) chose its cut and starting positions, from which r²SCAN relaxed it, with its middle held. A reconstruction may have been missed, and no other thickness was tried."], "values": {"mean_surface_energy_J_per_m2": 1.24, "work_function_eV": [4.27, 4.12], "mean_tensile_surface_stress_averaged_over_directions_N_per_m": 0.2, "outer_atoms_move_out_from_slab_middle_A": [{"Ge": 0.1}, {"Ga": 0.13}]}, "structure": {"cell": {"a": 4.294, "c": 11.458}, "sites": [["Ba", "2a", 0, 0, 0], ["Rh", "4b", 0, 0.5, 0.2462], ["Ga", "2a", 0, 0, 0.3505], ["Ge", "2a", 0, 0, 0.6475]], "relaxed_in": "r²SCAN", "starting_structure": "a calculated one from the Open Quantum Materials Database", "slab": {"atoms": 20, "thickness_A": 16.1, "surface_cell": {"a": 4.29, "b": 6.48, "gamma": 109.3}}}, "ground_state": {"method": "r²SCAN", "program": "dft", "energy_above_hull_meV_per_atom": 10, "magnetic_order": "none"}, "notes_on_the_results": {"notes": ["Another cut of this face gives 1.34 J/m², as the mean of its two sides."]}, "run_times": {"this_property": ["The learned potential PET-OMat, first guess at the structure, which DFT may not use (5 atoms): 9 s on 4 vCPUs (Intel Xeon).", "The learned potential PET-OMat, screening and relaxations of candidate slabs, 3 runs (at most 112 atoms): from 32 s (1 face) to 2.4 min (12 faces) on 16 vCPUs, summing to 3.8 min.", "r²SCAN relaxation in a fixed cell, 4 runs (cell with vacuum): from 44 s (30 atoms, 36 k-points, 4 steps) to 2.0 min (40 atoms, 30 k-points, 5 steps) on 16 vCPUs (AMD EPYC), summing to 4.5 min.", "r²SCAN single point, 6 runs: from 28 s (10 atoms, 972 k-points) to 2.0 min (40 atoms, 63 k-points, cell with vacuum) on 16 vCPUs (AMD EPYC), summing to 6.1 min.", "r²SCAN single point, 2 runs (5 atoms): 81 s (2,873 k-points) and 1.9 min (2,093 k-points) on 4 vCPUs (AMD EPYC).", "Together these used 4.1 vCPU-hours.", "These runs were for 4 cuts of its faces together."]}}